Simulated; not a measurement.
{"formula": "Ca5YAu6", "space_group": "Immm", "property": "relaxed structure and formation energy", "method": {"name": "r²SCAN", "program": "our DFT code", "known_error": "On alloys and other crystals with few anions or none in our tests, it missed measured formation enthalpies by 0.05 eV per atom and volumes by 1.5% on average. Its competing phases and elements may have used any of our builds. Put on one zero, their energies agreed within 0.13 meV per atom in nine of ten, but about one magnetic run in fifty ended in another state."}, "notes": ["A learned potential took the relaxation's first steps, and DFT finished it. No distortion of lower symmetry was looked for, except any that an order of spins or orbitals brings, so the crystal may be unstable against one.", "The values with spin–orbit coupling rest on a further run, with no atom moved. All the others leave it out. In our tests on six compounds, our DFT code and VASP differed by 0.01 eV per atom on average in the coupling's effect on the formation energy.", "The hull is built from a list of measured and predicted phases of these elements, in the same method. Most of those were relaxed by a learned potential and then loosely by DFT, which in a few left the potential's cell as it was.", "In our tests the cohesive energies of 22 transition metals missed by 0.4 eV per atom on average, and a compound carries its elements' errors in proportion.", "The states at the Fermi level are averaged over about 0.1 eV.", "A label such as Ca1 counts that element's sites, in the structure's order.", "The formation energy is relative to fcc Ca, hcp Y (ferromagnetic in r²SCAN, unlike the real metal; the moments lower that metal by about 40 meV per Y atom) and fcc Au.", "Our list of phases has no other structure of this formula, so none was compared."], "values": {"formation_energy_eV_per_atom": -0.837, "energy_above_hull_meV_per_atom": 33, "cohesive_energy_eV_per_atom": 3.76, "band_gap_eV": 0.0, "states_at_fermi_level_per_eV_per_atom": 0.6, "unenhanced_sommerfeld_coefficient_mJ_per_K2_per_mol_of_atoms": 1.41, "density_g_per_cm3": 8.71, "volume_Å3_per_atom": 23.36, "magnetic_order": "none", "formation_energy_with_spin_orbit_eV_per_atom": -0.85, "band_gap_with_spin_orbit_eV": 0.0, "states_at_fermi_level_with_spin_orbit_per_eV_per_atom": 0.61, "dimensions_of_bonding": 3, "is_polar": false, "nearest_neighbours_Å": {"Y–Au": 3.02, "Ca–Au": 3.08}, "neighbours": {"Ca1": "8 Au (4 at 3.08 and 4 at 3.19 Å), 2 Y at 3.58 Å and 4 Ca at 3.59 Å", "Ca2": "8 Au (4 at 3.09, 2 at 3.11 and 2 at 3.16 Å) and 4 Ca at 3.58 Å", "Ca3": "8 Au (4 at 3.15, 2 at 3.17 and 2 at 3.19 Å) and 6 Ca (4 at 3.58 and 2 at 3.59 Å)", "Y": "8 Au (4 at 3.02 and 4 at 3.04 Å) and 6 Ca (2 at 3.58 and 4 at 3.66 Å)", "Au1": "2 Y at 3.04 Å, 6 Ca (2 at 3.11, 2 at 3.17 and 2 at 3.19 Å) and 5 Au (1 at 3.32 and 4 at 3.55 Å)", "Au2": "1 Y at 3.02 Å, 7 Ca at 3.08 to 3.19 Å and 3 Au (1 at 3.48 and 2 at 3.55 Å)"}, "lowest_mixture_of_other_formulas": [{"formula": "CaAu", "space_group": "P2_1/m", "share_of_atoms": 0.833, "formation_energy_eV_per_atom": -0.853, "structure_is_by_analogy": true}, {"formula": "YAu", "space_group": "Cmcm", "share_of_atoms": 0.167, "formation_energy_eV_per_atom": -0.957, "structure_is_from": "the Materials Project"}], "energy_above_that_mixture_meV_per_atom": 33}, "structure": {"cell": {"a": 5.101, "b": 7.166, "c": 15.336}, "sites": [["Ca", "2a", 0, 0, 0], ["Ca", "4i", 0, 0, 0.3286], ["Ca", "4j", 0.5, 0, 0.1645], ["Y", "2d", 0.5, 0, 0.5], ["Au", "4h", 0, 0.2316, 0.5], ["Au", "8l", 0, 0.2573, 0.1612]], "relaxed_in": "r²SCAN", "before_relaxation": {"source": "a calculated one from the Alexandria database", "space_group": "Immm", "cell": {"a": 5.137, "b": 7.246, "c": 15.439}, "sites": [["Ca", "2a", 0, 0, 0], ["Ca", "4i", 0, 0, 0.3292], ["Ca", "4j", 0.5, 0, 0.1644], ["Y", "2d", 0.5, 0, 0.5], ["Au", "4h", 0, 0.2318, 0.5], ["Au", "8l", 0, 0.2569, 0.1616]]}}, "notes_on_the_results": {"notes": ["The relaxed crystal is itself among the listed phases, one from Alexandria.", "No lower state came from starting with parallel spins."]}, "run_times": {"relaxation_and_ground_state": ["The learned potential PET-MAD, first guess at the structure, which DFT may not use (12 atoms): 11 s on 4 vCPUs (Intel Xeon).", "Our DFT code, r²SCAN single point, 4 runs (12 atoms): from 13 s (135 k-points, light settings) to 27 s (135 k-points, spin-polarised, light settings) on 4 vCPUs (AMD EPYC), summing to 83 s.", "Our DFT code, r²SCAN single point (12 atoms, 320 k-points): 13 s on 16 vCPUs (AMD EPYC).", "Our DFT code, r²SCAN relaxation (12 atoms, 135 k-points, 4 steps): 13 s on 16 vCPUs (AMD EPYC).", "Our DFT code, r²SCAN single point with band energies (12 atoms, 160 k-points, bands at 162 k-points): 32 s on 16 vCPUs (AMD EPYC).", "Our DFT code, r²SCAN single point with density of states (12 atoms, 72 k-points, 576-point k-mesh for the density of states): 17 s on 16 vCPUs (AMD EPYC).", "Our DFT code, r²SCAN+SOC single point with density of states (12 atoms, 72 k-points, 576-point k-mesh for the density of states): 50 s on 16 vCPUs (AMD EPYC).", "Together these used 40 vCPU-minutes."]}}